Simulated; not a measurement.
{"formula": "FePt", "space_group": "P4/mmm", "property": "dilute substitutional solute", "of": {"solute": "Ta"}, "method": {"name": "r²SCAN supercell, relaxed in a fixed cell and corrected for its strain", "program": "dft", "known_error": "In pure non-magnetic metals, plain r²SCAN missed 22 measured heats of solution by 0.13 eV on average and up to 0.5, 32 changes of volume by 0.6 Å³ and up to 3.8, with transition metals' the worst, and 18 bindings with a vacancy by 0.07 eV and up to 0.2, and all three heats at saturation were 0.3 to 0.7 eV too high; no compound was checked; no magnet was checked in this functional."}, "notes": ["Those differ slightly, which adds to the error of any difference between the runs, and can by itself fail a check.", "One atom of Ta took the place of one of Fe or Pt in a ferromagnetic supercell of 64 atoms that repeats every 10.7 Å, and the atoms were relaxed in the fixed cell. Each of two unlike sites was calculated.", "No site between the atoms was calculated. Each relaxation kept its starting symmetry, so a lower form with less would have been missed. Zero-point motion and the entropy of vibrations are left out.", "The values leave out spin–orbit coupling.", "The remaining notes are on the crystal's structure and ground state.", "r²SCAN can give a metal moments that are too large, or that the real one lacks, and can choose the wrong order."], "values": {"replaces": "Fe", "heat_of_solution_from_its_element_eV": -1.53, "chemical_potential_of_the_replaced_atom_for_that_heat_from_its_element_eV": -0.43, "heat_of_solution_at_saturation_eV": 0.08, "change_of_volume_Å3_per_solute_atom": 4.6, "solute_moment_μB": -0.3}, "structure": {"cell": {"a": 2.732, "c": 3.726}, "sites": [["Fe", "1a", 0, 0, 0], ["Pt", "1d", 0.5, 0.5, 0.5]], "relaxed_in": "r²SCAN", "starting_structure": "a measured one from the Crystallography Open Database"}, "ground_state": {"method": "r²SCAN", "program": "dft", "energy_above_hull_meV_per_atom": 0, "magnetic_order": "ferromagnetic"}, "notes_on_the_results": {"notes": ["Its heat of solution on Fe is −1.53 eV, counted from bcc Ta (space group Im-3m), so dissolving it gives off heat. That is for the growth of the host that favours the solute most, with a chemical potential, counted from the element at 0 K, of −0.43 eV for Fe, in equilibrium with solid Fe₃Pt₅ from Alexandria. It would be 0.14 eV on Pt, in the growth that favours each. So those differences aren't site preferences. In a growth in which the host is poorest in Fe, the Ta prefers the site of Fe to that of Pt by 2.02 eV. In a growth in which the host is poorest in Pt, the Ta prefers the site of Fe to that of Pt by 1.31 eV. At saturation the heat on Fe is 0.08 eV, with chemical potentials, counted from the elements at 0 K, of −1.25 eV for Ta and −0.07 eV for Fe, in equilibrium with solid Fe₃Pt from Alexandria and solid TaPt₃ from the Materials Project. That heat depends on how stable solid Fe₃Pt really is, for which only a predicted structure was used. The higher that is, the less dissolves.", "Relaxing moves the nearest atoms: 8 Pt by 0.01 Å outwards on average; 4 Fe by 0.07 Å outwards on average. By the cell's stress and the host's bulk modulus, each atom of Ta would swell the crystal by 4.6 Å³, or 33% of a mean atom's volume. For the fixed cell's strain, 0.01 eV has been taken off its energy there. The Ta has a moment of 0.34 μB, against the host's. It changes the crystal's net moment by −4.98 μB."]}, "run_times": {"this_property": ["Choice of a supercell: 3 s on 16 vCPUs (Intel Xeon).", "r²SCAN single point, 3 runs (2 atoms, 6,144 k-points, spin-polarised): 12 to 16 s each on 4 vCPUs (AMD EPYC), summing to 43 s.", "r²SCAN single point, 5 runs (64 atoms, spin-polarised): from 45 s (16 k-points) to 3.2 min (192 k-points) on 16 vCPUs (AMD EPYC), summing to 10 min.", "r²SCAN relaxation in a fixed cell, 6 runs (64 atoms, 16 k-points, spin-polarised): from 48 s (2 steps) to 2.0 min (8 steps) on 16 vCPUs (AMD EPYC), summing to 7.6 min.", "r²SCAN single point, 2 runs (64 atoms, 16 k-points, spin-polarised): 2.2 to 2.7 min each on 16 vCPUs (AMD EPYC).", "Together these used 6.1 vCPU-hours.", "Its runs, timed or not, include those on the perfect crystal, but not any shared ones behind its elements' energies and its competing phases."]}}